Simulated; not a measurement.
{"formula": "Ca6Au5Bi", "space_group": "Cmmm", "property": "electric field gradients and quadrupole couplings", "method": {"name": "r²SCAN", "program": "dft", "known_error": "These runs use's own PAW data, which differ from the ground state's."}, "notes": ["Spin–orbit coupling is left out, which can move the gradients at and beside Au and Bi. In our tests it moved some heavy elements' by next to nothing, and Bi's in Bi₂Se₃ by over half."], "caution": "Some of these results are doubtful; see the notes after them.", "structure": {"cell": {"a": 5.134, "b": 15.578, "c": 7.406}, "sites": [["Ca", "4k", 0, 0, 0.2371], ["Ca", "8n", 0, 0.3298, 0.2427], ["Au", "2b", 0.5, 0, 0], ["Au", "4i", 0, 0.1657, 0], ["Au", "4j", 0, 0.1717, 0.5], ["Bi", "2c", 0.5, 0, 0.5]], "relaxed_in": "r²SCAN", "starting_structure": "a calculated one from the Alexandria database"}, "values": {"sites": {"Ca1": {"Vzz_1e21_V_per_m2": 0.49, "asymmetry": 0.29, "isotope": "43Ca", "quadrupole_coupling_size_MHz": 0.486, "highest_NQR_line_MHz": 0.103}, "Ca2": {"Vzz_1e21_V_per_m2": 0.36, "asymmetry": 0.97, "isotope": "43Ca", "quadrupole_coupling_size_MHz": 0.351, "highest_NQR_line_MHz": 0.068}, "Au1": {"Vzz_1e21_V_per_m2": 11.2, "asymmetry": 0.81, "isotope": "197Au", "quadrupole_coupling_size_MHz": 148, "highest_NQR_line_MHz": 81.6}, "Au2": {"Vzz_1e21_V_per_m2": 3.09, "asymmetry": 0.55, "isotope": "197Au", "quadrupole_coupling_size_MHz": 40.8, "highest_NQR_line_MHz": 21.4}, "Au3": {"Vzz_1e21_V_per_m2": -9.26, "asymmetry": 0.15, "isotope": "197Au", "quadrupole_coupling_size_MHz": 122, "highest_NQR_line_MHz": 61.4}, "Bi": {"Vzz_1e21_V_per_m2": -7.96, "asymmetry": 0.48, "Vzz_axis": "along c", "isotope": "209Bi", "quadrupole_coupling_size_MHz": 81.2, "highest_NQR_line_MHz": 13.3}}}, "ground_state": {"method": "r²SCAN", "program": "dft", "energy_above_hull_meV_per_atom": 52, "magnetic_order": "none"}, "notes_on_the_results": {"notes": ["The gradients are for atoms at rest. Vzz is the tensor's principal value of largest size. A coupling is the size of eQVzz/h, for the isotope's tabulated quadrupole moment Q (Stone, IAEA, INDC(NDS)-0833, 2021, and for Bi arXiv:2503.19488). A site's number counts its element's sites in the structure's order.", "By Löwdin's projections in the DFT code, Bi's p orbital along the axis of Vzz holds 1.38 electrons, and the two across it 1.38 each on average. These counts move charge from anions to cations, so they compare only between sites with like neighbours, and to about 0.03 electron. In our tests an imbalance of under 0.2 electron followed the gradient poorly.", "The gradient at Au1, Au2 and Au3 is less sure than the known error says. Those of linear gold(I) were 11 to 38% too small, and those of square-planar gold(III) up to 1.9 mm/s off, most of all where the measured one is near zero.", "At Ca1, Ca2, Au1, Au2 and Au3, a coarser mesh of k-points may change the gradient by up to a quarter, or by 0.04 × 10²¹ V/m² where it is small.", "Where the asymmetry is near 1, Vzz's sign and axis say little."]}, "run_times": {"this_property": ["r²SCAN single point with electric field gradients (12 atoms, 648 k-points): 80 s on 4 vCPUs (Intel Xeon).", "r²SCAN single point with electric field gradients on a coarser k-mesh as a check (12 atoms, 320 k-points): 55 s on 4 vCPUs (Intel Xeon).", "r²SCAN single point (12 atoms, 320 k-points): 10 s on 16 vCPUs (AMD EPYC).", "Together these used 12 vCPU-minutes."]}}